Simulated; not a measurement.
{"formula": "C18H14O4S3", "space_group": "P2_1", "property": "effective masses", "method": {"name": "r²SCAN+rVV10 without spin–orbit coupling or phonons, as the bare bands' conductivity masses, averaged over each edge's carriers at 300 K", "program": "The DFT code and BoltzTraP2 26.3.1"}, "notes": ["A carrier's mass is the harmonic mean over directions.", "The distance to the next band is the least at one k-point, among the states within 0.1 eV of the edge.", "A density-of-states mass gives the effective density of states at 300 K, and can lie under the conductivity mass where a band isn't parabolic.", "Values are capped at 50 mₑ. A heavier mass is only rough, and the interpolation's noise can make it far too light.", "Coordinates of k are in the reciprocal axes of the conventional cell.", "The remaining notes are on the crystal's structure and ground state.", "In a crystal of molecules, the gap in r²SCAN+rVV10 was typically 35 to 45% narrower than by G₀W₀ in our tests."], "caution": "Some of these results are doubtful; see the notes after them.", "values": {"electron_mass_mₑ": 13, "electron_masses_by_direction_mₑ": {"along b": 5.4, "at 9° from a": 27, "at 9° from the normal to the ab plane": "over 50"}, "electron_density_of_states_mass_mₑ": 10, "effective_density_of_conduction_states_at_300_K_per_cm3": 8.5e+20, "conduction_bottom_at": "zone-boundary point k = (0.5, 0, −0.5)", "distance_to_the_next_conduction_band_eV": 0.0, "hole_mass_mₑ": "over 50", "hole_masses_by_direction_mₑ": {"along b": 26, "at 15° from the normal to the bc plane": "over 50", "at 15° from c": "over 50"}, "hole_density_of_states_mass_mₑ": 15, "effective_density_of_valence_states_at_300_K_per_cm3": 1.5e+21, "valence_top_at": "zone-boundary point k = (0.5, 0, 0)", "distance_to_the_next_valence_band_eV": 0.0}, "structure": {"cell": {"a": 7.541, "b": 12.386, "c": 9.274, "beta": 111.76}, "sites": [["C", "2a", 0.0116, -0.0075, 0.2708], ["C", "2a", 0.0641, 0.5449, 0.6317], ["C", "2a", 0.0587, 0.5152, 0.8873], ["C", "2a", 0.0755, 0.3987, 0.2564], ["C", "2a", 0.1531, 0.1712, 0.8466], ["C", "2a", 0.2077, 0.619, 0.6975], ["C", "2a", 0.2017, 0.592, 0.9511], ["C", "2a", 0.2147, 0.4755, 0.281], ["C", "2a", 0.2773, 0.6451, 0.8553], ["C", "2a", 0.2698, 0.2971, 0.6811], ["C", "2a", 0.3022, 0.2429, 0.8314], ["C", "2a", 0.3665, 0.3266, 0.2297], ["C", "2a", 0.3838, 0.4349, 0.2678], ["C", "2a", 0.4134, 0.3579, 0.6771], ["C", "2a", 0.4354, 0.7243, 0.9005], ["C", "2a", 0.4411, 1, 0.7108], ["C", "2a", 0.4872, 0.7552, 0.7818], ["C", "2a", 0.4748, 0.2634, 0.9406], ["H", "2a", 0.0006, 0.4727, 0.9619], ["H", "2a", 0.0155, 0.5255, 0.5091], ["H", "2a", 0.0676, 0.9083, 0.7449], ["H", "2a", 0.0249, 0.2181, 0.8331], ["H", "2a", 0.1221, 0.9321, 0.3177], ["H", "2a", 0.1122, 0.1123, 0.752], ["H", "2a", 0.1357, 0.2864, 0.584], ["H", "2a", 0.1989, 0.5592, 0.3071], ["H", "2a", 0.2007, 0.1281, 0.9567], ["H", "2a", 0.2525, 0.611, 0.0735], ["H", "2a", 0.3155, 0.9616, 0.6252], ["H", "2a", 0.4262, 0.4073, 0.5853], ["H", "2a", 0.4176, 0.0061, 0.82], ["H", "2a", 0.4538, 0.0808, 0.6692], ["O", "2a", 0.2243, 0.7665, 0.4952], ["O", "2a", 0.2317, 0.8032, 0.1478], ["O", "2a", 0.3755, 0.9577, 0.0628], ["O", "2a", 0.4574, 0.6164, 0.5576], ["S", "2a", 0.1482, 0.2758, 0.217], ["S", "2a", 0.3412, 0.689, 0.6073], ["S", "2a", 0.4001, 0.8538, 0.1392]], "relaxed_in": "r²SCAN+rVV10", "starting_structure": "a measured one from the Crystallography Open Database"}, "ground_state": {"method": "r²SCAN+rVV10", "program": "dft", "energy_above_hull_meV_per_atom": 277, "magnetic_order": "none"}, "notes_on_the_results": {"notes": ["The conduction band comes within 0.02 eV of its bottom at the zone-boundary point k = (0.5, 0, 0) too.", "Electrons, whose edge lies at the zone-boundary point k = (0.5, 0, −0.5): 5.41 mₑ along b, 27.0 at 9° from a and 95 at 9° from the normal to the ab plane, with a harmonic mean of 12.9. Their band comes within 0.02 eV of that edge at the zone-boundary point k = (0.5, 0, 0), where the gap counts as direct. Their density-of-states mass, with all bands and valleys, is 10.5 mₑ. At the edge's own wavevector, the next band lies 0.17 eV higher. Among the states within 0.1 eV of the edge, that vertical distance falls to zero.", "Holes, whose edge lies at the zone-boundary point k = (0.5, 0, 0): 25.6 mₑ along b, 87 at 15° from the normal to the bc plane and 150 at 15° from c, with a harmonic mean of 52. Their density-of-states mass, with all bands and valleys, is 15.2 mₑ. At the edge's own wavevector, the next band lies 0.05 eV lower. Among the states within 0.1 eV of the edge, that vertical distance falls to zero.", "HSE06 puts the valence top at zone-boundary point k = (0.5, 0, −0.5), so the holes' masses may differ from these.", "The remaining notes are on the crystal's structure and ground state.", "Its volume ends 7% smaller than in the measured structure from which it began. The calculation leaves out thermal and zero-point expansion."], "on_the_method": {"known_error": "We have no test on crystals of molecules or on bands as narrow as its electrons' and holes', whose masses depend strongly on the functional, and whose real carriers often hop as small polarons."}}, "run_times": {"this_property": ["r²SCAN+rVV10 single point with band energies, 6 runs (78 atoms, 12 k-points): from 14 s (bands at 1 k-point) to 6.3 min (bands at 320 k-points) on 16 vCPUs (Intel Xeon), summing to 17 min.", "BoltzTraP2, band interpolation and Boltzmann transport (78 atoms, 11 bands, 346 irreducible k-points): 4 s on 4 vCPUs (AMD EPYC).", "Together these used 4.6 vCPU-hours."]}}